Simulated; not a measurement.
{"formula": "Cs2AcBiSe4", "space_group": "P2/m", "property": "electric field gradients and quadrupole couplings", "method": {"name": "r²SCAN+rVV10", "program": "dft", "known_error": "In our tests on 74 crystals, 83 quadrupole couplings of various elements lay typically 10% from the measured ones, and within 25% four times in five, though small ones can be far off."}, "notes": ["The gradients are for atoms at rest. Vzz is the tensor's principal value of largest size. A coupling is the size of eQVzz/h, for the isotope's tabulated quadrupole moment Q (Stone, IAEA, INDC(NDS)-0833, 2021, and for Bi arXiv:2503.19488). A site's number counts its element's sites in the structure's order. The gradients are calculated with harder PAW data than usual, which can change the gradients at elements other than Bi by about a tenth.", "Spin–orbit coupling is left out, which can move the gradients at and beside Bi. In our tests it moved some heavy elements' by next to nothing, and Bi's in Bi₂Se₃ by over half.", "The remaining notes are on the crystal's structure and ground state.", "Without spin–orbit coupling, the gap in r²SCAN+rVV10 of a compound of Pb, Bi or Po can be far wider than the real one, as it is in PbTe and Bi₂Te₃.", "With spin–orbit coupling a gap in r²SCAN+rVV10 is usually too narrow, so it needn't be nearer the real one than the gap without."], "caution": "Some of these results are doubtful; see the notes after them.", "structure": {"cell": {"a": 7.698, "b": 4.462, "c": 8.745, "beta": 107.14}, "sites": [["Cs", "1a", 0, 0, 0], ["Cs", "1e", 0.5, 0.5, 0], ["Bi", "1f", 0, 0.5, 0.5], ["Ac", "1g", 0.5, 0, 0.5], ["Se", "2m", 0.2212, 0, 0.6947], ["Se", "2n", 0.2563, 0.5, 0.3011]], "relaxed_in": "r²SCAN+rVV10", "starting_structure": "a calculated one from the Alexandria database"}, "values": {"sites": {"Cs1": {"Vzz_1e21_V_per_m2": -13.3, "asymmetry": 0.19, "isotope": "133Cs", "quadrupole_coupling_size_MHz": 1.1, "highest_NQR_line_MHz": 0.235}, "Cs2": {"Vzz_1e21_V_per_m2": -9.71, "asymmetry": 0.14, "isotope": "133Cs", "quadrupole_coupling_size_MHz": 0.806, "highest_NQR_line_MHz": 0.172}, "Bi": {"Vzz_1e21_V_per_m2": -3.4, "asymmetry": 0.94, "Vzz_axis": "at 50° to its shortest bond (to Se)", "isotope": "209Bi", "quadrupole_coupling_size_MHz": 34.7, "highest_NQR_line_MHz": 5.35}, "Ac": {"Vzz_1e21_V_per_m2": 13.1, "asymmetry": 0.38}, "Se1": {"Vzz_1e21_V_per_m2": -17.1, "asymmetry": 0.39}, "Se2": {"Vzz_1e21_V_per_m2": 16.2, "asymmetry": 0.1}}}, "ground_state": {"method": "r²SCAN+rVV10", "program": "dft", "energy_above_hull_meV_per_atom": 11, "magnetic_order": "none"}, "notes_on_the_results": {"notes": ["By Löwdin's projections, Bi's p orbital along the axis of Vzz holds 0.74 electrons, and the two across it 0.73 each on average. These counts move charge from anions to cations, so they compare only between sites with like neighbours, and to about 0.03 electron. In our tests an imbalance of under 0.2 electron followed the gradient poorly.", "Where the asymmetry is near 1, Vzz's sign and axis say little."]}, "run_times": {"this_property": ["r²SCAN+rVV10 single point with electric field gradients (8 atoms, 140 k-points, 800 eV cutoff): 85 s on 4 vCPUs (Intel Xeon).", "r²SCAN+rVV10 single point (8 atoms, 140 k-points): 43 s on 4 vCPUs (Intel Xeon).", "Together these used 8.5 vCPU-minutes."]}}